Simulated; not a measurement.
{"material": "amorphous B₆₂Si₂₆Zr₁₂ oxide", "family": "silicate glasses and oxynitrides", "design": {"base": "B", "second": "Zr", "second_percent": 12, "third": "Si", "third_percent": 26, "fourth": null, "fourth_percent": 0, "nitrogen": 0}, "nominal_atomic_percent": {"B": 23.05, "O": 62.83, "Si": 9.67, "Zr": 4.46}, "method": "One cell of this glass, which learned potentials quenched from the melt and DFT then relaxed. One cell's values scatter about the glass's. Springs kept the hot anions from pairing. So fast a quench leaves more disorder than a real glass has, and the composition may really crystallise or unmix. VASP then calculated the cells in r²SCAN+rVV10 at one k-point, without spin. A cell counts as relaxed if no force is over 0.15 eV/Å. A learned potential proposes how the ions follow a strain or a field, and directions in which it slides are pinned. That can leave one cell's modulus a fifth too high. The moduli are Voigt's averages, an upper bound. Neighbours are counted within 1.32 times the cation's usual distance to its three nearest anions, and their means are over the cations. The mean bond length averages each kind of bond's median. The formation energy is from the elements' crystals and molecules, whose runs had their own cutoff and k-meshes, with no correction. The electrons' responses are plain r²SCAN's. The spectrum is of independent electrons on a finer mesh, with the empty bands raised by HSE06's shift. Tauc's line is fitted where α is 30,000 to 200,000 per cm, and no gap is given where it ends well below the cells' lowest transitions. The index is at 633 nm, from ε∞ in a finite field, with that spectrum's dispersion.", "check_against_measurements": {"summary": "Against measurements on dense films and bulk glasses of oxides and oxynitrides, this method's mean error, and its root-mean-square error in a change, were: density 1% low and 5% (45 cases); Young's modulus 18% low and 21% (29 cases); index 1% high and 3% (34 cases); dielectric constant κ 3% low and 37% (76 cases); Tauc gap 13% low and 23% (31 cases, and 1 with no value). Over amorphous materials of all sorts, they were 1% high and 2% for 50 bond lengths, and 1% high and 13% for 53 coordination numbers. No formation energy or thermal conductivity was compared.", "properties": {"density": {"bar": "met", "least_change_taken_as_resolved": "12%"}, "Young's modulus": {"bar": "missed, with an error in a change of 21% (23% among films), against a bar of 11% and 64% for predicting no change", "least_change_taken_as_resolved": "26%"}, "refractive index": {"bar": "missed, with an error in a change of 4.1% among films, against a bar of 3.5% and 19% for predicting no change", "least_change_taken_as_resolved": "7%"}, "dielectric constant κ": {"bar": "missed, with an error in a change of 37% (45% among films), against a bar of 15% and 90% for predicting no change", "least_change_taken_as_resolved": "57%"}, "Tauc gap": {"bar": "missed, with an error in a change of 23%, against a bar of 9% and 39% for predicting no change", "least_change_taken_as_resolved": "26%"}, "mean bond length": {"bar": "missed, with an error in a change of 2.7% among films, against a bar of 2% and 22% for predicting no change", "least_change_taken_as_resolved": "4%"}, "mean coordination number": {"bar": "missed, with an error in a change of 13% (15% among films), against a bar of 10% and 69% for predicting no change", "least_change_taken_as_resolved": "17%"}}}, "atoms_in_the_cell": {"B": 22, "O": 61, "Si": 9, "Zr": 5}, "density_g_per_cm3": 2.646, "youngs_modulus_gpa": 55.612, "mean_coordination": 3.722, "mean_bond_length_angstrom": 1.624, "formation_energy_ev_per_atom": -2.796, "static_dielectric_constant": 5.438, "refractive_index": 1.609, "tauc_gap_ev": 5.758, "bulk_modulus_gpa": 42.099, "shear_modulus_gpa": 21.726, "electronic_dielectric_constant": 2.549, "hse06_gap_between_levels_at_gamma_ev": 5.203, "failures": [], "structure_from_the_learned_potential": {"cubic_cell_side_angstrom": 10.657, "positions_angstrom": {"B": [[7.2, 10.129, 7.713], [1.238, 3.494, 3.452], [8.359, 2.116, 1.145], [2.975, 5.582, 7.372], [7.27, 5.143, 6.824], [3.951, 8.929, 8.752], [9.337, 0.649, 7.96], [4.016, 8.199, 1.787], [6.33, 4.651, 9.076], [1.193, 7.241, 7.682], [5.921, 2.12, 4.652], [7.821, 6.389, 10.448], [4.298, 6.503, 5.687], [9.809, 0.851, 5.497], [8.164, 1.514, 3.534], [2.506, 2.344, 5.324], [1.729, 9.099, 9.134], [2.012, 6.712, 1.44], [8.644, 4.459, 4.904], [6.26, 0.82, 0.242], [2.315, 4.422, 0.611], [0.717, 1.516, 1.994]], "O": [[7.38, 4.615, 5.501], [8.575, 4.128, 3.565], [0.642, 6.7, 1.491], [5.346, 3.905, 9.623], [6.929, 8.981, 7.02], [9.882, 9.634, 0.268], [5.215, 8.535, 9.068], [2.685, 4.606, 8.26], [2.767, 5.62, 1.068], [9.138, 6.586, 3.145], [0.436, 2.738, 2.56], [0.214, 6.537, 7.048], [6.387, 4.618, 7.692], [2.317, 9.443, 4.433], [7.386, 8.091, 4.68], [3.847, 2.134, 8.05], [5.083, 1.533, 0.226], [9.804, 1.144, 9.213], [4.416, 8.948, 2.854], [7.815, 8.45, 2.166], [5.573, 3.791, 1.56], [0.859, 8.378, 8.356], [10.65, 9.044, 3.125], [0.885, 4.794, 3.394], [8.263, 6.006, 7.196], [6.308, 10.117, 0.231], [9.77, 4.583, 5.641], [6.875, 2.042, 3.55], [8.745, 1.44, 2.312], [6.295, 0.371, 8.072], [9.773, 1.244, 6.83], [2.236, 2.873, 4.076], [3.605, 7.181, 4.727], [1.927, 3.003, 6.391], [3.67, 9.667, 7.664], [1.398, 2.515, 8.942], [4.969, 9.326, 5.293], [2.686, 7.841, 1.784], [3.78, 5.393, 6.296], [7.429, 1.585, 0.32], [3.185, 3.39, 0.402], [0.248, 0.203, 5.055], [3.254, 1.255, 5.48], [2.908, 8.596, 9.598], [0.931, 4.273, 0.446], [5.999, 1.242, 5.603], [5.165, 3.254, 4.491], [6.487, 6.192, 3.105], [8.963, 6.241, 0.538], [2.486, 6.85, 7.597], [9.961, 4.39, 8.329], [4.929, 7.866, 0.857], [1.346, 10.343, 9.536], [9.024, 3.289, 0.803], [5.548, 6.899, 6.093], [7.291, 7.653, 10.307], [8.752, 1.205, 4.71], [0.374, 1.405, 0.648], [1.343, 0.521, 2.639], [7.247, 5.3, 9.849], [8.55, 10.235, 8.027]], "Si": [[9.77, 5.39, 7.08], [0.021, 0.169, 10.272], [7.642, 7.308, 3.29], [3.762, 8.763, 4.32], [0.977, 10.094, 3.812], [5.97, 8.571, 10.494], [4.809, 3.152, 0.29], [2.521, 3.008, 7.904], [6.23, 8.351, 5.761]], "Zr": [[4.564, 0.667, 6.941], [10.475, 3.199, 9.777], [6.368, 4.221, 3.265], [9.706, 8.173, 1.616], [10.032, 4.954, 2.071]]}}, "structure_relaxed_by_dft": {"cubic_cell_side_angstrom": 10.647, "positions_angstrom": {"B": [[7.203, 10.113, 7.727], [1.255, 3.518, 3.45], [8.351, 2.11, 1.139], [2.956, 5.577, 7.35], [7.245, 5.125, 6.792], [3.943, 8.906, 8.76], [9.344, 0.661, 7.955], [4.03, 8.187, 1.797], [6.317, 4.642, 9.051], [1.177, 7.251, 7.645], [5.925, 2.102, 4.662], [7.824, 6.373, 10.418], [4.299, 6.487, 5.683], [9.821, 0.89, 5.505], [8.169, 1.538, 3.537], [2.526, 2.343, 5.304], [1.72, 9.091, 9.121], [2.01, 6.712, 1.45], [8.63, 4.441, 4.872], [6.253, 0.811, 0.228], [2.305, 4.417, 0.615], [0.711, 1.529, 2.005]], "O": [[7.362, 4.601, 5.465], [8.564, 4.105, 3.532], [0.638, 6.704, 1.49], [5.323, 3.92, 9.62], [6.918, 8.956, 7.048], [9.887, 9.627, 0.28], [5.205, 8.496, 9.067], [2.646, 4.607, 8.242], [2.762, 5.611, 1.086], [9.11, 6.566, 3.145], [0.433, 2.753, 2.57], [0.194, 6.546, 7.022], [6.372, 4.584, 7.664], [2.317, 9.437, 4.427], [7.379, 8.084, 4.689], [3.855, 2.155, 8.034], [5.075, 1.527, 0.21], [9.786, 1.143, 9.222], [4.433, 8.934, 2.87], [7.795, 8.435, 2.163], [5.565, 3.763, 1.563], [0.848, 8.39, 8.327], [10.62, 9.035, 3.142], [0.904, 4.819, 3.376], [8.239, 5.995, 7.156], [6.3, 10.097, 0.221], [9.752, 4.574, 5.612], [6.868, 2.037, 3.551], [8.74, 1.444, 2.309], [6.298, 0.365, 8.103], [9.782, 1.28, 6.841], [2.258, 2.887, 4.062], [3.605, 7.176, 4.73], [1.922, 2.983, 6.373], [3.664, 9.672, 7.685], [1.393, 2.492, 8.927], [4.961, 9.312, 5.32], [2.693, 7.841, 1.788], [3.779, 5.373, 6.288], [7.424, 1.574, 0.316], [3.169, 3.379, 0.403], [0.256, 0.21, 5.073], [3.277, 1.248, 5.461], [2.891, 8.565, 9.594], [0.921, 4.272, 0.436], [6.026, 1.217, 5.614], [5.155, 3.233, 4.515], [6.451, 6.191, 3.124], [8.966, 6.219, 0.53], [2.472, 6.852, 7.549], [9.948, 4.391, 8.297], [4.946, 7.843, 0.871], [1.351, 10.338, 9.534], [9.011, 3.288, 0.791], [5.549, 6.883, 6.101], [7.305, 7.644, 10.289], [8.778, 1.268, 4.713], [0.375, 1.416, 0.656], [1.322, 0.524, 2.651], [7.242, 5.298, 9.808], [8.563, 10.23, 7.99]], "Si": [[9.753, 5.39, 7.048], [0.03, 0.179, 10.273], [7.62, 7.297, 3.296], [3.762, 8.76, 4.331], [0.967, 10.084, 3.823], [5.975, 8.549, 10.486], [4.792, 3.143, 0.283], [2.51, 3.004, 7.889], [6.23, 8.339, 5.779]], "Zr": [[4.572, 0.671, 6.944], [10.462, 3.201, 9.751], [6.339, 4.214, 3.274], [9.696, 8.162, 1.622], [10.016, 4.941, 2.059]]}}, "run_times": ["melt and quench on the learned potential PET-MAD-S 1.6 (with VASP's single points, to correct its pressure), 6 runs (97 to 102 atoms): 2,777 to 9,282 s each on 4 vCPUs (AMD EPYC, Intel Xeon).", "r²SCAN+rVV10 relaxation in VASP, 6 runs (97 to 102 atoms): 296 to 2,071 s each on 16 vCPUs (AMD EPYC, Intel Xeon).", "r²SCAN response to a field in VASP, 4 runs (97 to 102 atoms): 662 to 1,539 s each on 16 vCPUs (AMD EPYC, Intel Xeon).", "r²SCAN response to a field in VASP (again, by damped steps, as the Born charges had missed their sum rule) (102 atoms): 2,541 s on 16 vCPUs (AMD EPYC).", "r²SCAN+rVV10 force constants in VASP, 4 runs (97 to 102 atoms): 598 to 855 s each on 16 vCPUs (AMD EPYC, Intel Xeon).", "r²SCAN+rVV10 elastic constants in VASP, 6 runs (97 to 102 atoms): 715 to 1,237 s each on 16 vCPUs (AMD EPYC).", "HSE06 levels in VASP, 4 runs (97 to 102 atoms): 107 to 193 s each on 16 vCPUs (AMD EPYC, Intel Xeon).", "r²SCAN optical spectrum in VASP, 4 runs (97 to 102 atoms): 414 to 1,011 s each on 16 vCPUs (AMD EPYC)."]}